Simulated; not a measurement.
{"formula": "Li2CrF6", "space_group": "P2_1/c", "property": "orbital make-up of the electronic states", "method": {"name": "r²SCAN+U (U = 1 eV on Cr), with Löwdin's projections of the states", "program": "our DFT code", "known_error": "In our tests on eleven compounds of Cr to Ni, VASP's U, which acts on other orbitals than our DFT code's, gave the d states 1 to 9 points more of the valence edge, in one made the lowest empty state another band's, and moved the d states' centre up by up to 0.4 eV and the anion's p down by up to 0.6 in the five where those were compared, while another choice of orbitals often changes a share by 10 to 60% of itself."}, "notes": ["Our DFT code projects the states on free atoms' orbitals, made orthogonal by Löwdin's method, and our own script averages over energy, so counts and shares are approximate.", "A shell's centre is the mean energy of the middle 80% of its filled states, over all its element's atoms, and its marks are the means around their 10% and 90% points. Its count includes its share of the bonds, so a formally empty shell has one too.", "What a shell has below the lowest energy that is counted, as in the 2s bands of N, O and F, is left out, so its count can be short.", "Energies are from the valence-band top, and states are counted down to −12 eV. A shell may have gaps between its marks, so its centre is a mean and needn't be a level. Weight in a distant band can pull a mark far out, and the centre too.", "The U lowers the filled states of the shell that it acts on and raises the empty ones, so these figures depend on its size.", "The shares of the highest filled and the lowest empty state are means over any states that are degenerate with them. Those within 0.3 eV can differ, since a flatter band nearby can outweigh that state.", "The rest of the states lies in shells that aren't named, such as most elements' outer s, or in no orbital, as between the atoms. Most metals' empty p shells aren't projected on, so their neighbours' counts and shares take in part of that weight.", "The remaining notes are on the crystal's structure and ground state.", "In our tests on five chlorides and bromides, the gap in r²SCAN with a U was up to 1.5 eV too narrow. We have tested no fluoride, whose gap may be several eV too narrow.", "r²SCAN+U can choose the wrong magnetic order, or give one to a crystal that really has none."], "caution": "The crystal's structure or ground state is in some doubt; see the notes after the results.", "values": {"filled_shells": {"Cr 3d": {"electrons_per_atom": 3.6, "centre_eV": -3.29, "lower_mark_eV": -5.2, "upper_mark_eV": -0.1}, "F 2p": {"electrons_per_atom": 5.6, "centre_eV": -3.02, "lower_mark_eV": -4.8, "upper_mark_eV": -1.7}}, "shares_within_0.3_eV_of_the_valence_band_top_percent": {"Cr 3d": 55, "F 2p": 41, "the rest": 4}, "shares_within_0.3_eV_of_the_conduction_band_bottom_percent": {"Cr 3d": 69, "F 2p": 27, "the rest": 4}, "shares_of_the_highest_filled_state_percent": {"Cr 3d": 52, "F 2p": 45, "the rest": 4}, "shares_of_the_lowest_empty_state_percent": {"Cr 3d": 69, "F 2p": 26, "the rest": 5}, "other_spins_edge_below_the_valence_band_top_eV": 1.24, "other_spins_edge_above_the_conduction_band_bottom_eV": 1.52, "top_and_bottom_have_opposite_spins": false}, "structure": {"cell": {"a": 4.56, "b": 4.562, "c": 9.878, "beta": 116.67}, "sites": [["Li", "4e", 0.3462, -0.0015, 0.3348], ["Cr", "2a", 0, 0, 0], ["F", "4e", 0.0428, 0.6919, 0.349], ["F", "4e", 0.2799, 0.2185, 0.4988], ["F", "4e", 0.348, 0.6941, 0.655]], "relaxed_in": "r²SCAN+U (U = 1 eV on Cr)", "starting_structure": "a calculated one from the Materials Project"}, "ground_state": {"method": "r²SCAN+U", "program": "our DFT code", "energy_above_hull_meV_per_atom": 0, "magnetic_order": "ferromagnetic", "kind_of_order_is_decided_in_this_method": false}, "notes_on_the_results": {"notes": ["The remaining notes are on the crystal's structure and ground state.", "The magnetic order is undecided, since the lowest states are too close to rank with confidence.", "The electrons with a U may settle in several states, and this is the lowest that a search found in this cell."]}, "run_times": {"this_property": ["Our DFT code, r²SCAN+U single point with density of states (18 atoms, 108 k-points, 1,008-point k-mesh for the density of states, spin-polarised): 42 s on 16 vCPUs (AMD EPYC)."]}}